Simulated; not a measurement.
{"formula": "Mg(VO)2(PO4)2", "space_group": "C2/m", "property": "relaxed structure and formation energy", "method": {"name": "r²SCAN+U (U = 1 eV on V)", "program": "dft", "known_error": "On oxides and halides with a U in our tests, it missed measured formation enthalpies by 0.03 eV per atom and volumes by 1% on average. Its competing phases and elements may have used any of our builds. Put on one zero, their energies agreed within 0.13 meV per atom in nine of ten, but about one magnetic run in fifty ended in another state."}, "notes": ["A learned potential took the relaxation's first steps, and DFT finished it. No distortion of lower symmetry was looked for, except any that an order of spins or orbitals brings, so the crystal may be unstable against one.", "The hull is built from a list of measured and predicted phases of these elements, in the same method. Most of those were relaxed by a learned potential and then loosely by DFT, which in a few left the potential's cell as it was.", "The energies of the metals with a U, and of O₂, F₂ and Cl₂, each have a shift that is fitted to measured formation enthalpies.", "A label such as O1 counts that element's sites, in the structure's order.", "The formation energy is relative to hcp Mg, V's fitted energy, black P (measured enthalpies usually start from red P or else from white P, which lies higher) and O₂'s fitted energy.", "The relaxed crystal is itself among the listed phases, one from the Materials Project.", "Its gap is called direct or indirect in the zone of the magnetic cell, which is twice as large as the crystal's primitive cell and folds its bands.", "In our tests on six oxides and oxyhalides of Ti or V with one d electron, the gap in r²SCAN with a U was 0.1 to 0.7 eV too narrow in three, but about 0.8 too wide in the three whose measured gaps are only 0.1 to 0.2 eV.", "r²SCAN+U can choose the wrong magnetic order, or give one to a crystal that really has none.", "A U can give moments to a compound with one d electron that really has none, as it does the metal SrVO₃, and VO₂, whose ions really pair."], "caution": "Some of these results are doubtful; see the notes after them.", "values": {"formation_energy_eV_per_atom": -2.606, "energy_above_hull_meV_per_atom": 33, "band_gap_eV": 2.04, "gap_is_direct": false, "least_direct_gap_eV": 2.08, "density_g_per_cm3": 3.16, "volume_Å3_per_atom": 12.2, "magnetic_order": "antiferromagnetic", "kind_of_order_is_decided_in_this_method": true, "net_moment_μB_per_formula_unit": 0.0, "dimensions_of_bonding": 3, "is_polar": false, "nearest_neighbours_Å": {"P–O": 1.52, "V–O": 1.61, "Mg–O": 2.07}, "neighbours": {"Mg": "6 O (4 at 2.07 and 2 at 2.08 Å) [MgO₆ octahedron, angles 77 to 103°]", "V": "5 O (1 at 1.61, 2 at 1.92 and 2 at 2.03 Å) [VO₅ square pyramid]", "P": "4 O (2 at 1.52 and 2 at 1.56 Å)", "O1": "1 V at 1.61 Å and 1 Mg at 2.08 Å", "O2": "1 P at 1.56 Å, 1 V at 2.03 Å and 1 Mg at 2.07 Å", "O3": "1 P at 1.52 Å and 1 V at 1.92 Å (P–O–V 136°)"}, "shortest_distances_of_other_pairs_Å": {"Mg–V": 3.06}, "lowest_mixture_of_other_formulas": [{"formula": "V4O5(PO4)2", "space_group": "P1", "share_of_atoms": 0.633, "formation_energy_eV_per_atom": -2.478, "structure_is_from": "the Materials Project"}, {"formula": "Mg2P2O7", "space_group": "P2_1/c", "share_of_atoms": 0.367, "formation_energy_eV_per_atom": -2.866, "structure_is_from": "the Materials Project"}], "energy_above_that_mixture_meV_per_atom": 15}, "structure": {"cell": {"a": 8.989, "b": 8.792, "c": 4.648, "beta": 94.94}, "sites": [["Mg", "2a", 0, 0, 0], ["V", "4i", 0.2472, 0, 0.5855], ["P", "4h", 0, 0.2523, 0.5], ["O", "4i", 0.2053, 0, 0.2416], ["O", "8j", 0.0926, 0.147, 0.7179], ["O", "8j", 0.1038, 0.3459, 0.3293]], "relaxed_in": "r²SCAN+U (U = 1 eV on V)", "before_relaxation": {"source": "a calculated one from the Materials Project", "space_group": "C2/m", "cell": {"a": 9.101, "b": 8.901, "c": 4.731, "beta": 94.79}, "sites": [["Mg", "2a", 0, 0, 0], ["V", "4i", 0.2472, 0, 0.5857], ["P", "4h", 0, 0.2517, 0.5], ["O", "4i", 0.2037, 0, 0.2391], ["O", "8j", 0.0918, 0.1472, 0.7168], ["O", "8j", 0.1039, 0.3452, 0.3322]]}}, "notes_on_the_results": {"notes": ["The lowest orders that were compared lie within 1 meV per magnetic atom of each other, so in this method the crystal would order only below about 10 K, if at all, unless other pairs of spins couple more strongly.", "Through its 6 O, Mg shares edges with 2 V, and corners with 2 V and 4 P. Through its 5 O, V shares an edge with 1 Mg, and corners with 1 Mg and 4 P. Through its 4 O, P shares corners with 2 Mg and 4 V.", "The crystal lies 33 meV per atom above another structure of this formula, one built by analogy with a form of NiV₂P₂O₁₀, in space group P2_1/c. That structure has a formation energy of −2.638 eV per atom and 11.4 Å³ per atom, and is listed with 30 atoms in its primitive cell. On its own mesh of k-points, that structure's gap is 1.8 eV in r²SCAN+U (a full calculation may find another magnetic order, and a gap that differs by about 1 eV).", "Occupations of the d shells' natural orbitals, out of 1 for each spin, with U = 1 eV on V: V, majority 0.99, 0.36, 0.27, 0.26, 0.24 and minority 0.31, 0.24, 0.21, 0.20, 0.09.", "The electrons with a U may settle in several states, and this is the lowest that a search found in this cell."]}, "run_times": {"relaxation_and_ground_state": ["The learned potential PET-OMat, first guess at the structure, which DFT may not use (15 atoms): 14 s on 4 vCPUs (AMD EPYC).", "r²SCAN+U single point, 8 runs: from 6 s (15 atoms, 54 k-points, light settings) to 19 s (30 atoms, 16 k-points, spin-polarised, light settings) on 4 vCPUs (AMD EPYC), summing to 1.9 min.", "r²SCAN+U single point, 12 runs (spin-polarised): from 7 s (30 atoms, 3×3×3 k-mesh, light settings) to 16 s (30 atoms, 108 k-points) on 16 vCPUs (AMD EPYC), summing to 2.1 min.", "r²SCAN+U search for the lowest filling of the orbitals, 2 runs (spin-polarised, light settings): 12 s (15 atoms, 16 k-points) and 15 s (30 atoms, 8 k-points) on 4 vCPUs (AMD EPYC).", "r²SCAN+U relaxation (15 atoms, 54 k-points, spin-polarised, 7 steps): 10 s on 16 vCPUs (AMD EPYC).", "r²SCAN+U single point with band energies, 2 runs (30 atoms, 108 k-points, spin-polarised): 34 s (bands at 68 k-points) and 34 s (bands at 41 k-points) on 16 vCPUs (AMD EPYC).", "Together these used 64 vCPU-minutes."]}}